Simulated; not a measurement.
{"formula": "Cs2PtF6", "space_group": "P-3m1", "property": "infrared spectrum", "method": {"name": "r²SCAN, from the harmonic vibrations at Γ and the Born charges", "program": "dft", "known_error": "In our tests of r²SCAN on 200 measured infrared and Raman lines of 41 crystals, half of the frequencies were within 1.6% and nine in ten within 7%, soft ones worst, but no intensity was compared with a measurement."}, "notes": ["By symmetry, the optical modes are 3A1g + 4Eg, seen in Raman spectra alone; 3A2u + 4Eu, seen in infrared spectra alone; and A1u + A2g, seen in neither.", "Only a few kinds of bond are examined in naming a mode's motion, so it may also stretch others.", "The lines are at their harmonic, transverse frequencies. Stability away from Γ wasn't calculated. Intensities are areas, averaged over directions and for a mole of the formula as it's written. A relative one has the largest as 100, and is null where symmetry forbids the line. Brackets give the direction of the field that is absorbed. Only the main shares of the kinetic energy are given.", "The values leave out spin–orbit coupling.", "The remaining notes are on the crystal's structure and ground state.", "In our tests on compounds of Rh, Ir, Pd, Pt or Au with oxygen or a halogen, the gap in r²SCAN was typically 30 to 50% narrower than HSE06's, which may itself be too wide.", "With spin–orbit coupling a gap in r²SCAN is usually too narrow, so it needn't be nearer the real one than the gap without."], "values": {"infrared_active_lines": 7, "strongest_line_cm-1": 553, "its_intensity_km_per_mol": 734, "total_intensity_km_per_mol": 1290, "highest_polar_longitudinal_frequency_cm-1": 593, "lines": [{"frequency_cm-1": 58, "symmetry": "A1g", "relative_intensity": null, "raman_active": true, "kinetic_energy": "Cs 100%"}, {"frequency_cm-1": 63, "symmetry": "A2u (∥ c)", "relative_intensity": 6, "raman_active": false, "kinetic_energy": "Cs 54%, Pt 31%, F 15%"}, {"frequency_cm-1": 69, "symmetry": "Eg", "relative_intensity": null, "raman_active": true, "kinetic_energy": "Cs 87%"}, {"frequency_cm-1": 81, "symmetry": "Eu (⊥ c)", "relative_intensity": 15, "raman_active": false, "kinetic_energy": "Cs 53%, Pt 31%, F 15%"}, {"frequency_cm-1": 88, "symmetry": "Eg", "relative_intensity": null, "raman_active": true, "kinetic_energy": "F 88%", "motion": "turns PtF₆ groups"}, {"frequency_cm-1": 104, "symmetry": "A2g", "relative_intensity": null, "raman_active": false, "kinetic_energy": "F 100%", "motion": "turns PtF₆ groups"}, {"frequency_cm-1": 201, "symmetry": "A1g", "relative_intensity": null, "raman_active": true, "kinetic_energy": "F 100%", "motion": "bends PtF₆ groups"}, {"frequency_cm-1": 202, "symmetry": "Eg", "relative_intensity": null, "raman_active": true, "kinetic_energy": "F 99%", "motion": "bends PtF₆ groups"}, {"frequency_cm-1": 235, "symmetry": "Eu (⊥ c)", "relative_intensity": 0, "raman_active": false, "kinetic_energy": "F 100%", "motion": "bends PtF₆ groups"}, {"frequency_cm-1": 247, "symmetry": "A2u (∥ c)", "relative_intensity": 3, "raman_active": false, "kinetic_energy": "F 83%, Pt 17%", "motion": "bends PtF₆ groups"}, {"frequency_cm-1": 256, "symmetry": "A1u", "relative_intensity": null, "raman_active": false, "kinetic_energy": "F 100%", "motion": "bends PtF₆ groups"}, {"frequency_cm-1": 272, "symmetry": "Eu (⊥ c)", "relative_intensity": 9, "raman_active": false, "kinetic_energy": "F 85%", "motion": "bends PtF₆ groups"}, {"frequency_cm-1": 553, "symmetry": "A2u (∥ c)", "relative_intensity": 42, "raman_active": false, "kinetic_energy": "F 82%, Pt 18%", "motion": "stretches Pt–F antisymmetrically"}, {"frequency_cm-1": 553, "symmetry": "Eu (⊥ c)", "relative_intensity": 100, "raman_active": false, "kinetic_energy": "F 80%, Pt 20%", "motion": "stretches Pt–F antisymmetrically"}, {"frequency_cm-1": 558, "symmetry": "Eg", "relative_intensity": null, "raman_active": true, "kinetic_energy": "F 100%", "motion": "stretches Pt–F antisymmetrically"}, {"frequency_cm-1": 578, "symmetry": "A1g", "relative_intensity": null, "raman_active": true, "kinetic_energy": "F 100%", "motion": "stretches Pt–F symmetrically"}]}, "structure": {"cell": {"a": 6.231, "c": 5.009}, "sites": [["Cs", "2d", "1/3", "2/3", 0.2944], ["Pt", "1a", 0, 0, 0], ["F", "6i", 0.1512, 0.8488, 0.7865]], "relaxed_in": "r²SCAN", "starting_structure": "a calculated one from the Materials Project"}, "ground_state": {"method": "r²SCAN", "program": "dft", "energy_above_hull_meV_per_atom": 0, "magnetic_order": "none"}, "notes_on_the_results": {"notes": ["The Born charges, as means over directions and each element's atoms, are 1.40 for Cs, 2.87 for Pt and −0.95 for F. A line's dipole needn't follow from the mean Born charges, since their principal values run from −1.68 to −0.52 for F."]}, "run_times": {"this_property": ["r²SCAN DFPT Γ-point phonons, permittivity and Born charges with their ground state (9 atoms, 80 k-points, further k-points of its own for the field's response): 16 s on 16 vCPUs (AMD EPYC)."]}}